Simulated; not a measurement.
{"formula": "Ba3Sc2HfO9", "space_group": "P-3m1", "property": "surface energy and work function", "of": {"face": "(0 0 0 1)", "terminations": ["BaO3, with Sc at 1.24 Å beneath it as cut", "Sc, with BaO3 at 1.18 Å beneath it as cut"]}, "method": {"name": "r²SCAN on a slab", "program": "dft", "known_error": "In our r²SCAN tests on four faces of Fe and Ni, work functions were 0.25 to 1.0 eV too low, and Fe's mean surface energy matched measurement; other magnets' are untested."}, "notes": ["The slab was started in the crystal's magnetic order, and no other was tried at the face.", "The surface stress is rough: in our test on one face of a metal, it went from 0.8 to 1.9 N/m with the mesh and the thickness.", "The moments are sizes, for each element's outermost atoms, however deep those lie. Each is within a sphere whose radius is about 0.4 of its atom's shortest bond, so a change in that bond at the face changes the value by that alone.", "The cut breaks 19.8 Ba–O (2.94 to 2.96 Å) and 9.9 Sc–O (2.11 Å) bonds per nm², for the two new faces together.", "The slab's two sides differ, so its energy and stress are their means, and any pair of numbers is in the order of the terminations.", "The slab is bare and stoichiometric. A learned potential (PET-OMat) chose its cut and starting positions, from which r²SCAN relaxed it, with its middle held. A reconstruction may have been missed, and no other thickness was tried.", "The values leave out spin–orbit coupling.", "The remaining notes are on the crystal's structure and ground state.", "r²SCAN can give a metal moments that are too large, or that the real one lacks, and can choose the wrong order."], "caution": "The crystal's structure or ground state is in some doubt; see the notes after the results.", "values": {"mean_surface_energy_J_per_m2": 1.44, "work_function_eV": [6.14, 1.93], "mean_tensile_surface_stress_averaged_over_directions_N_per_m": 0.2, "outer_atoms_move_out_from_slab_middle_A": [{"Ba": 0.03, "O": 0.23}, {"Sc": -0.28}], "moment_within_spheres_of_topmost_atoms_μB": [{"O": 0.96}, {"O": 0.0}], "their_moment_within_spheres_in_the_crystal_μB": [{"O": 0.35}, {"O": 0.17}]}, "structure": {"cell": {"a": 5.908, "c": 7.255}, "sites": [["Ba", "1a", 0, 0, 0], ["Ba", "2d", "1/3", "2/3", 0.33], ["Sc", "2d", "1/3", "2/3", 0.8291], ["Hf", "1b", 0, 0, 0.5], ["O", "3e", 0.5, 0, 0], ["O", "6i", 0.1654, 0.8346, 0.6656]], "relaxed_in": "r²SCAN", "starting_structure": "a calculated one from the Alexandria database", "slab": {"atoms": 30, "thickness_A": 14.5, "surface_cell": {"a": 5.91, "b": 5.91, "gamma": 120.0}}}, "ground_state": {"method": "r²SCAN", "program": "dft", "energy_above_hull_meV_per_atom": 65, "magnetic_order": "ferromagnetic"}, "notes_on_the_results": {"notes": ["Another cut of this face gives 1.38 J/m², as the mean of its two sides.", "The remaining notes are on the crystal's structure and ground state.", "The ground state's Fermi level lies about 0.4 eV below a gap of about 4.3 eV, with 2 holes between them for every 15 atoms. The crystal's carriers and moments are those of holes in its anions' p bands. A functional without exact exchange spreads such holes too far, and so can a hybrid on the same symmetric structure. A real crystal would probably trap them, on single anions or in bonds between two, and not be a magnetic metal."]}, "run_times": {"this_property": ["The learned potential PET-OMat, first guess at the structure, which DFT may not use (15 atoms): 7 s on 4 vCPUs (Intel Xeon).", "The learned potential PET-OMat, screening and relaxations of candidate slabs, 3 runs (at most 96 atoms): from 98 s (1 face) to 5.5 min (13 faces) on 16 vCPUs (AMD EPYC), summing to 8.9 min.", "r²SCAN relaxation in a fixed cell, 5 runs (spin-polarised, cell with vacuum): from 60 s (30 atoms, 49 k-points, 7 steps) to 6.9 min (60 atoms, 20 k-points, 8 steps) on 16 vCPUs, summing to 18 min.", "r²SCAN single point, 10 runs (spin-polarised): from 31 s (30 atoms, 100 k-points, cell with vacuum) to 8.4 min (60 atoms, 40 k-points, cell with vacuum) on 16 vCPUs, summing to 35 min.", "r²SCAN single point with band energies, 2 runs (spin-polarised, cell with vacuum): 4.0 min (30 atoms, 80 k-points, bands at 22 k-points) and 7.1 min (60 atoms, 48 k-points, bands at 17 k-points) on 16 vCPUs (Intel Xeon).", "Together these used 19 vCPU-hours.", "These runs were for 5 cuts of its faces together."]}}